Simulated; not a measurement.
{"material": "amorphous SiO₂/largely crystalline HfO₂ with an oxide layer of 50% B and 50% Sc, at 10.9×10¹⁴ cations/cm²", "family": "thinner and thicker dipole layers between amorphous silica and largely crystalline hafnia", "design": {"dopant": "Sc", "codopant": "B", "share": 50, "cations": 12}, "added_cations_1e14_per_cm2": {"B": 5.44, "Sc": 5.44}, "method": "Learned potentials made this structure. NEP89 quenched the two films, and PET-MAD relaxed them, and then, with every mass set to 25 u, melted the middle of the stack at 5000 K, held it at 3200 K for 4.5 ps, cooled it to 1400 K in 9 ps and then to 100 K, and relaxed it. r²SCAN at 500 eV (PAW, Γ point, dipole correction) then relaxed it for up to 12 steps, towards 0.12 eV/Å. Atoms tagged 0 stayed where the potentials put them, and those tagged 2 moved as one body. The undoped stacks' and crystalline oxides' values were calculated beforehand in the DFT code, with the same PAW files. A threshold shift is the vacuum step of a blank, which is the same stack with a layer of HfO₂, less this stack's. The blank's layer has as many cations as this one. What HSE06 adds to the blank is taken from a blank with eight. No cell was tested for whether bonds still join the silica to the hafnia.", "check_against_measurements": "At this dose the method failed its check. With La, Al and Y, mean shifts from the blank were 0.37 V off, where predicting no shift gives 0.29, though the three came out in the measured order. From the stack with no layer, which wasn't the check's zero, they were 0.20 V off. The measured values were interpolated or scaled from other doses, and the other elements and quantities are unchecked at this one. No measured shift was compared for B. Measured with Sc alone, in other stacks: −0.05 V for a whole film of its oxide, with fixed charge taken out (Adachi et al., ECS Transactions 11(4), 157, 2007).", "limits": "There is no silicon channel, gate metal or fixed charge, and the layer was put at the interface by hand. The potentials have no explicit long-range electrostatics. PET-MAD's energies favour large dipoles more than r²SCAN's do, so it probably exaggerates differences between layers. The slab's free faces can set its gap. The melt's height is fixed by an assumed volume for each oxide, which the added thickness mostly repeats.", "note": "This is one small glass. Its step scatters from glass to glass by 0.6 to 1.2 V, depending on the layer, so only the mean of many is a prediction. A state's shares are as the DFT code divides it among the atoms, and another division would give other shares.", "zero_of_the_shifts": "The blank only adds HfO₂ to HfO₂, which should shift nothing, yet its vacuum step lies 0.41 ± 0.05 V from that of the stack with no layer, for an unknown cause. So the zero of these shifts is unsure by about that much, and those from the blank were mostly more negative than the measured ones. This layer's mean shift is negative from the blank and positive from the stack with no layer, so the calculation doesn't show which way it moves a threshold.", "threshold_shift_of_all_cells_V": {"mean": -0.246, "standard_error": 0.081, "cells": 127, "mean_from_the_stack_with_no_layer": 0.161}, "r2SCAN": {"vacuum_step_hafnia_less_silica_eV": -1.228, "slab_gap_eV": 4.326, "highest_filled_state_shares": {"O": 0.92, "Si": 0.0, "Hf": 0.01, "Sc": 0.03, "B": 0.04}, "lowest_empty_state_shares": {"O": 0.22, "Si": 0.01, "Hf": 0.04, "Sc": 0.72, "B": 0.01}, "threshold_shift_V": -0.515, "largest_force_left_eV_per_angstrom": 0.395, "dopants": {"B": {"effective_coordination_number": 2.93, "oxygen_bond_angstrom": 1.372, "share_of_its_oxygens_on_Si": 0.13, "share_of_its_oxygens_on_Hf": 0.27}, "Sc": {"effective_coordination_number": 4.35, "oxygen_bond_angstrom": 2.032, "share_of_its_oxygens_on_Si": 0.27, "share_of_its_oxygens_on_Hf": 0.36}}, "Si_O_Si_bridges": 44, "oxygens_on_one_Si": 8, "O_O_bonds": 0}, "structure_from_the_learned_potentials": {"cell_angstrom": [10.5, 10.5, 30.0], "elements": "O O O O Si O O Si Si Si O O Si O O O O Si Si O O O O O Si Si O Si O O O O O Si Si Si O Si Si Si Si O O O O O O Si O O O O O O O O O O Si Si Si O O Si O O Si O O O Si O O O O O Hf O O Hf O O O O Hf O O O O O O O Hf O Hf O Hf O O Hf O O Hf Hf Hf Hf O Hf Hf O O Hf O O Hf O O O O O O Hf Hf O Hf O O O O O Hf Hf Hf O O Hf O Hf O O Hf O O O O O O O Sc Sc O B B O O O Sc O O Sc O B Sc O O B B O Sc O O B O O", "tags": "101101000001100010010001011001010111111110001101100101011110111010010001211112222122122111112211122211121112211212122121211121121212222212211222111111111111111111111111111111", "positions_angstrom": [[1.598, 8.399, 12.377], [8.428, 9.501, 7.568], [1.263, 2.562, 9.759], [9.919, 1.868, 17.45], [6.46, 1.243, 6.092], [10.081, 4.655, 15.887], [7.334, 5.438, 5.809], [0.918, 10.482, 6.606], [5.293, 10.36, 8.336], [8.407, 6.592, 6.267], [3.147, 2.494, 6.175], [10.134, 5.537, 10.522], [7.809, 9.417, 11.176], [2.041, 4.934, 6.145], [6.105, 4.55, 8.058], [6.341, 0.931, 7.684], [5.394, 0.214, 9.942], [0.314, 2.493, 8.418], [7.405, 8.448, 8.264], [2.418, 9.535, 10.16], [0.814, 1.424, 7.328], [8.409, 8.034, 5.436], [5.873, 8.886, 7.875], [4.686, 5.209, 10.324], [0.693, 5.272, 7.013], [5.612, 1.682, 10.712], [6.856, 2.526, 11.431], [3.574, 0.929, 6.22], [9.287, 2.164, 8.812], [5.18, 2.65, 9.528], [3.861, 0.274, 7.696], [4.506, 1.799, 11.852], [2.281, 0.068, 5.708], [0.964, 9.372, 9.429], [2.906, 8.928, 11.628], [1.826, 4.889, 13.17], [6.337, 4.198, 13.548], [0.787, 6.412, 9.785], [9.308, 1.159, 10.133], [9.605, 5.639, 12.073], [3.389, 1.137, 12.795], [7.872, 6.982, 7.759], [10.147, 10.115, 5.657], [5.003, 0.852, 5.422], [6.404, 9.09, 11.876], [0.346, 7.959, 9.932], [0.218, 3.897, 7.677], [7.506, 3.291, 12.71], [1.92, 1.257, 12.079], [9.927, 5.966, 6.242], [1.153, 6.205, 8.24], [8.926, 7.02, 12.455], [7.592, 0.254, 5.431], [3.626, 10.014, 12.643], [3.555, 4.084, 8.185], [7.924, 0.419, 10.46], [2.159, 5.984, 10.484], [8.641, 4.373, 12.306], [0.995, 2.368, 11.371], [6.264, 4.364, 6.427], [3.601, 6.098, 11.164], [10.439, 0.02, 9.892], [0.486, 5.837, 13.081], [4.898, 4.13, 9.099], [1.34, 3.681, 12.227], [6.743, 2.852, 5.977], [3.355, 4.049, 6.56], [3.3, 5.421, 12.645], [0.94, 9.397, 7.81], [4.732, 4.597, 5.871], [8.635, 9.6, 5.959], [7.772, 8.457, 9.857], [4.427, 9.382, 22.763], [7.987, 9.271, 18.976], [0.438, 9.031, 14.985], [5.514, 5.219, 19.151], [7.073, 5.894, 20.369], [7.196, 0.636, 24.523], [1.898, 9.38, 22.557], [0.656, 2.382, 24.145], [7.196, 7.638, 24.534], [5.647, 7.436, 20.515], [7.196, 4.131, 24.529], [4.753, 4.136, 24.571], [4.505, 0.781, 19.532], [4.752, 7.63, 24.574], [4.432, 2.384, 22.758], [8.61, 0.746, 20.867], [6.043, 0.569, 20.832], [7.895, 6.262, 18.531], [3.396, 1.831, 18.221], [4.669, 3.99, 16.844], [5.901, 2.383, 24.152], [9.674, 9.382, 22.766], [3.86, 3.921, 18.754], [10.394, 9.079, 20.191], [7.183, 2.264, 20.487], [4.754, 0.635, 24.574], [7.147, 5.891, 22.574], [5.9, 9.382, 24.155], [1.854, 3.745, 17.663], [2.855, 7.668, 20.827], [9.449, 0.198, 19.018], [0.651, 5.883, 24.148], [1.492, 1.747, 17.596], [1.773, 9.505, 20.377], [0.993, 0.725, 19.237], [3.313, 7.632, 23.042], [5.896, 5.883, 24.155], [5.361, 2.67, 19.623], [9.906, 1.983, 11.423], [8.56, 7.634, 23.056], [5.311, 9.508, 15.996], [7.146, 9.384, 22.57], [9.476, 7.58, 18.931], [4.43, 5.884, 22.755], [10.008, 4.136, 24.576], [7.969, 4.115, 20.837], [1.949, 7.636, 24.521], [5.125, 9.444, 19.109], [9.676, 5.886, 22.762], [1.895, 5.866, 20.462], [6.754, 9.167, 20.492], [3.15, 0.452, 20.883], [3.316, 4.134, 23.04], [2.545, 8.855, 18.55], [2.955, 5.937, 18.704], [1.903, 2.385, 22.557], [8.23, 7.552, 20.88], [1.949, 4.129, 24.514], [4.279, 7.549, 18.983], [3.318, 0.633, 23.04], [8.564, 4.135, 23.054], [10.009, 0.634, 24.574], [9.679, 2.386, 22.762], [0.654, 9.38, 24.147], [10.113, 9.259, 17.712], [8.566, 0.634, 23.052], [1.949, 0.63, 24.511], [0.317, 6.885, 17.398], [1.342, 8.529, 16.855], [1.9, 5.889, 22.561], [10.007, 7.631, 24.578], [7.151, 2.388, 22.568], [7.755, 5.171, 15.368], [10.404, 0.817, 14.547], [0.086, 6.222, 19.953], [2.614, 7.23, 15.981], [4.165, 3.775, 14.89], [6.266, 5.441, 17.239], [5.378, 7.95, 13.7], [6.402, 10.061, 15.446], [8.702, 2.472, 17.619], [2.251, 4.551, 14.721], [5.495, 5.642, 15.14], [3.585, 1.977, 14.179], [1.358, 5.369, 16.535], [5.265, 7.13, 17.327], [8.016, 2.297, 13.824], [4.594, 7.719, 15.468], [3.926, 7.677, 11.291], [0.606, 10.414, 15.184], [10.339, 8.281, 13.082], [6.523, 10.025, 13.99], [1.536, 0.194, 16.226], [6.041, 8.976, 13.19], [6.59, 5.048, 14.601], [8.933, 9.612, 12.387], [8.465, 0.49, 14.172], [7.52, 0.152, 15.937], [8.196, 3.556, 16.95], [8.803, 4.421, 16.003], [3.01, 4.19, 20.698], [7.989, 1.867, 18.625]]}, "structure_after_r2SCAN": {"cell_angstrom": [10.5, 10.5, 30.0], "elements": "O O O O Si O O Si Si Si O O Si O O O O Si Si O O O O O Si Si O Si O O O O O Si Si Si O Si Si Si Si O O O O O O Si O O O O O O O O O O Si Si Si O O Si O O Si O O O Si O O O O O Hf O O Hf O O O O Hf O O O O O O O Hf O Hf O Hf O O Hf O O Hf Hf Hf Hf O Hf Hf O O Hf O O Hf O O O O O O Hf Hf O Hf O O O O O Hf Hf Hf O O Hf O Hf O O Hf O O O O O O O Sc Sc O B B O O O Sc O O Sc O B Sc O O B B O Sc O O B O O", "tags": "101101000001100010010001011001010111111110001101100101011110111010010001211112222122122111112211122211121112211212122121211121121212222212211222111111111111111111111111111111", "positions_angstrom": [[1.492, 8.272, 12.379], [8.428, 9.501, 7.568], [1.222, 2.512, 9.776], [9.33, 1.045, 17.386], [6.46, 1.243, 6.092], [9.52, 3.633, 15.807], [7.334, 5.438, 5.809], [0.918, 10.482, 6.606], [5.293, 10.36, 8.336], [8.407, 6.592, 6.267], [3.147, 2.494, 6.175], [10.006, 5.416, 10.378], [7.675, 9.335, 11.123], [2.041, 4.934, 6.145], [6.105, 4.55, 8.058], [6.341, 0.931, 7.684], [5.305, 0.161, 9.938], [0.314, 2.493, 8.418], [7.405, 8.448, 8.264], [2.373, 9.354, 10.14], [0.814, 1.424, 7.328], [8.409, 8.034, 5.436], [5.873, 8.886, 7.875], [4.592, 5.111, 10.383], [0.693, 5.272, 7.013], [5.432, 1.609, 10.707], [6.754, 2.162, 11.497], [3.574, 0.929, 6.22], [9.287, 2.164, 8.812], [5.214, 2.656, 9.536], [3.861, 0.274, 7.696], [4.239, 1.758, 11.755], [2.281, 0.068, 5.708], [0.916, 9.283, 9.418], [2.807, 8.754, 11.624], [1.549, 4.75, 13.137], [6.174, 3.994, 13.279], [0.7, 6.331, 9.766], [9.241, 1.055, 10.046], [9.381, 5.477, 11.889], [3.203, 0.948, 12.694], [7.872, 6.982, 7.759], [10.147, 10.115, 5.657], [5.003, 0.852, 5.422], [6.279, 9.001, 11.847], [0.243, 7.882, 9.933], [0.218, 3.897, 7.677], [7.413, 3.087, 12.643], [1.733, 1.037, 12.002], [9.927, 5.966, 6.242], [1.153, 6.205, 8.24], [8.674, 6.845, 12.24], [7.592, 0.254, 5.431], [3.563, 9.863, 12.564], [3.555, 4.084, 8.185], [7.875, 0.272, 10.309], [2.018, 5.86, 10.538], [8.503, 4.159, 12.115], [0.857, 2.208, 11.346], [6.264, 4.364, 6.427], [3.464, 5.929, 11.229], [10.419, -0.046, 9.866], [0.23, 5.702, 12.951], [4.898, 4.13, 9.099], [1.155, 3.496, 12.237], [6.743, 2.852, 5.977], [3.355, 4.049, 6.56], [3.074, 5.223, 12.697], [0.94, 9.397, 7.81], [4.732, 4.597, 5.871], [8.635, 9.6, 5.959], [7.699, 8.34, 9.849], [3.758, 8.405, 22.551], [7.398, 8.301, 18.701], [-0.047, 8.551, 14.825], [4.951, 4.354, 18.993], [6.512, 4.983, 20.186], [6.526, -0.341, 24.311], [1.228, 8.404, 22.345], [-0.014, 1.406, 23.933], [6.526, 6.661, 24.322], [5.079, 6.55, 20.326], [6.526, 3.154, 24.317], [4.083, 3.16, 24.359], [3.89, -0.127, 19.36], [4.083, 6.654, 24.362], [3.762, 1.408, 22.546], [7.921, -0.288, 20.646], [5.4, -0.349, 20.654], [7.354, 5.347, 18.335], [2.816, 0.996, 18.078], [4.102, 3.357, 16.69], [5.231, 1.406, 23.94], [9.005, 8.405, 22.554], [3.319, 3.049, 18.6], [9.759, 8.098, 19.949], [6.566, 1.322, 20.277], [4.084, -0.342, 24.362], [6.477, 4.914, 22.362], [5.23, 8.405, 23.943], [1.235, 2.903, 17.7], [2.225, 6.719, 20.64], [8.818, -0.723, 18.776], [-0.019, 4.906, 23.936], [0.865, 0.934, 17.625], [1.118, 8.582, 20.214], [0.332, -0.165, 19.193], [2.643, 6.656, 22.831], [5.226, 4.907, 23.943], [4.769, 1.776, 19.458], [9.77, 1.839, 11.385], [7.89, 6.658, 22.844], [5.396, 9.107, 16.067], [6.476, 8.407, 22.358], [8.936, 6.7, 18.626], [3.76, 4.908, 22.543], [9.338, 3.16, 24.364], [7.356, 3.163, 20.642], [1.28, 6.659, 24.309], [4.546, 8.565, 18.913], [9.006, 4.909, 22.55], [1.287, 4.935, 20.226], [6.19, 8.278, 20.262], [2.53, -0.499, 20.689], [2.646, 3.157, 22.828], [1.956, 8.022, 18.432], [2.384, 5.083, 18.486], [1.233, 1.408, 22.345], [7.641, 6.628, 20.681], [1.28, 3.153, 24.302], [3.692, 6.693, 18.831], [2.648, -0.344, 22.828], [7.894, 3.158, 22.843], [9.339, -0.343, 24.362], [9.009, 1.41, 22.55], [-0.015, 8.404, 23.935], [9.571, 8.431, 17.479], [7.896, -0.343, 22.84], [1.279, -0.346, 24.299], [-0.102, 6.123, 17.044], [0.927, 7.817, 16.624], [1.23, 4.912, 22.349], [9.337, 6.654, 24.366], [6.482, 1.412, 22.356], [7.302, 4.496, 15.401], [10.275, 0.43, 14.491], [-0.481, 5.261, 19.57], [2.532, 7.222, 15.693], [3.699, 3.495, 14.794], [5.748, 4.705, 17.115], [5.386, 7.679, 13.67], [6.381, 9.762, 15.455], [8.012, 1.476, 17.367], [1.799, 4.324, 14.705], [5.108, 5.135, 15.008], [3.316, 1.694, 14.114], [0.652, 4.384, 16.5], [4.818, 6.428, 17.235], [7.957, 2.203, 13.847], [4.499, 7.416, 15.435], [3.822, 7.493, 11.364], [0.281, 9.88, 15.105], [10.148, 8.054, 12.867], [6.438, 9.792, 14.006], [1.131, -0.51, 16.22], [5.972, 8.756, 13.167], [6.244, 4.594, 14.492], [8.787, 9.5, 12.329], [8.343, 0.319, 14.064], [7.481, -0.059, 15.902], [7.529, 2.595, 16.717], [8.213, 3.493, 15.88], [2.416, 3.279, 20.487], [7.301, 0.903, 18.405]]}, "run_times": ["melt and quench of 2 cells with the learned potential PET-MAD, 64 runs (174 atoms): 3,039 to 5,379 s each on 4 vCPUs (AMD EPYC).", "r²SCAN relaxation, 127 runs (174 atoms): 98 to 826 s each on 16 vCPUs (AMD EPYC, Intel Xeon).", "HSE06 single point, 4 runs (174 atoms): 584 to 919 s each on 16 vCPUs (AMD EPYC, Intel Xeon)."]}